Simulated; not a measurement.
{"formula": "In2PaBr6", "space_group": "P2_1/c", "property": "lattice thermal conductivity", "of": {"temperature_K": 600}, "method": {"name": "the phonons' Boltzmann equation with three-phonon, four-phonon and isotope scattering but none by spins, and wave-like tunnelling between branches, on forces from r²SCAN+rVV10", "program": "The DFT code, phono3py 4.13 and FourPhonon 1.3, with our own scripts for the force constants", "known_error": "In our tests near 300 K, some in PBEsol, crystals that were too anharmonic for this method or had imaginary modes came out at 0.3 to 4 times the measured value."}, "notes": ["The crystal is taken as perfectly ordered, and any mixing of its elements on one kind of site, as in a solid solution, would usually lower the conductivity, and greatly if their masses differ widely.", "The forces are those of the ferromagnetic state that was calculated, at 0 K. Heat that the spins carry is left out, and so is their scattering of phonons. That scattering would lower the lattice's part, above all where the spins are disordered. In our test at 300 K, MnF₂, MnO and MnTe, and NiO and Fe₂O₃ with a U, came out at 0.7 to 1.4 times their measured conductivities, but Cr₂O₃ at 3.4 times.", "An element's sites are numbered in the order in which the structure lists them.", "Pa is taken as one isotope, and the defects that radioactive decay leaves in a real crystal, which lower its conductivity, are left out.", "Wavevectors q are in the reciprocal axes of the conventional cell.", "The vibrations are calculated without spin–orbit coupling, which can shift them with such heavy atoms.", "The remaining notes are on the crystal's structure and ground state.", "Few compounds of Pa have been made, so a missing competing phase is likelier than usual.", "A partly filled 5f shell has several states in r²SCAN, and a calculation can end in one that is up to 0.1 eV per atom above the lowest, with another gap and another ranking of the magnetic orders.", "r²SCAN puts the filled 5f levels of protactinium too high and the empty ones too low, so the real gap may be much wider than r²SCAN's, as it was by 1.5 to 2 eV in our tests of three dioxides.", "With spin–orbit coupling a gap in r²SCAN+rVV10 is usually too narrow, so it needn't be nearer the real one than the gap without.", "r²SCAN+rVV10 can choose the wrong magnetic order, or give one to a crystal that really has none."], "caution": "Some of these results are doubtful; see the notes after them.", "structure": {"cell": {"a": 7.424, "b": 7.975, "c": 12.743, "beta": 124.25}, "sites": [["In", "4e", 0.2805, 0.0875, 0.7583], ["Pa", "2a", 0, 0, 0], ["Br", "4e", 0.1604, 0.0154, 0.258], ["Br", "4e", 0.2327, 0.7024, 0.0465], ["Br", "4e", 0.3565, 0.1876, 0.0434]], "relaxed_in": "r²SCAN+rVV10", "starting_structure": "a calculated one from the Alexandria database"}, "values": {"conductivity_W_per_m_K": null}, "ground_state": {"method": "r²SCAN+rVV10", "program": "dft", "energy_above_hull_meV_per_atom": 0, "magnetic_order": "ferromagnetic", "kind_of_order_is_decided_in_this_method": false}, "notes_on_the_results": {"notes": ["The conductivity isn't settled, since in displacements as large as thermal motion's at 600 K the cubic forces are 35.2% of the harmonic ones, and we trust force constants of the lattice at rest only up to 30%. The fitted force constants give no imaginary phonon.", "Its phonons' widths are on average 45.2% of their frequencies, counting none as over 100%, where we trust this perturbation theory only up to 8%. Without four-phonon scattering, whose calculated rates are unsure once they are so high, the mean width would be 19.0%. The solution itself came to 0.18 W/(m K), as a mean over directions. That and the figures below may be far off, and count as no values. In our tests, crystals that were too anharmonic mostly came out at 0.4 to 0.9 times their measured conductivities, but CuI at 4 times. The force constants were fitted to the forces in 78 randomly displaced supercells, with Born charges found by perturbation theory with PBEsol+U, on the crystal as relaxed in that, with a U of 4 eV on Pa.", "By direction, the solution came to 0.18 W/(m K) along a, 0.17 along b and 0.18 along c.", "The heat capacity is 1.19 MJ/(m³ K). In displacements as large as classical thermal motion's, the cubic forces are 35% of the harmonic ones. The strongest bonds set that figure, which says little of a loosely held atom. Over all the modes, most of which carry little heat, the phonons' widths are on average 45.2% of their frequencies, and would be 19.0% without four-phonon scattering. Four-phonon collisions make 37% of the scattering of those that carry the heat.", "Half of the heat is carried by phonons below 13 cm⁻¹, and nine tenths below 64, in a spectrum that reaches 201 and whose widest gap runs from 94 to 150. Half is carried by free paths of over 1.9 nm, in modes that hold 0.64% of the heat capacity. Half is carried by phonons that are faster than 0.99 km/s, and half by those that live longer than 1.7 ps. These medians follow whichever modes still carry the heat, so more scattering can raise them.", "By frequency, in steps of 20 cm⁻¹ from zero, the shares of the heat are 75, 13, 2, 2, 1, 0, 0, 1, 0 and 5%. By branch, counted from the lowest at each wavevector, the first 6 carry 29, 27, 20, 4, 2 and 1%, and the other 48 together 17%.", "These are the 8 modes with the largest shares of the heat on this mesh of 405 wavevectors, each with its number of equivalent wavevectors, its frequency, speed and lifetime, and their joint share: branch 1 at q = (0, 1/9, 1/5), ×4, 5 cm⁻¹, 1.2 km/s, 7.3 ps, 3.2%; branch 3 at q = (0, 1/9, 0), ×2, 8 cm⁻¹, 1.6 km/s, 8.2 ps, 3.0%; branch 3 at q = (0, 0, 1/5), ×2, 13 cm⁻¹, 2.1 km/s, 3.2 ps, 2.5%; branch 2 at q = (0, 1/9, 0), ×2, 6 cm⁻¹, 1.3 km/s, 12 ps, 2.5%; branch 2 at q = (0, 0, 1/5), ×2, 8 cm⁻¹, 1.2 km/s, 8.5 ps, 2.2%; branch 3 at q = (1/9, 0, −1/5), ×2, 13 cm⁻¹, 2.1 km/s, 2.9 ps, 2.2%; branch 3 at q = (0, 1/9, 1/5), ×4, 17 cm⁻¹, 2.0 km/s, 1.9 ps, 2.1%; branch 1 at q = (1/9, 1/9, 0), ×4, 6 cm⁻¹, 1.0 km/s, 6.9 ps, 2.0%. The modes nearest Γ also stand for the longer waves that the mesh misses, so their shares, and those of the lowest frequencies, depend on the mesh. The four-phonon rates are sampled at random, so the lifetime and share of a mode that is scattered mostly that way can be far off.", "It would be 14% higher without four-phonon scattering, the same with one isotope of each element, and the same by relaxation times. Tunnelling between modes gives 79% of it, or 0.14 W/(m K), which is left out of the shares of the heat above. Our own correction for the longest sound waves, which phono3py's mesh samples poorly, gives 3% of the conductivity. In grains of 100 nm, whose walls scatter every phonon, it is 0.18 W/(m K), or 100% as much. That includes 0.14 W/(m K) of tunnelling, which was calculated again with the walls' scattering added to the modes' widths. Of the heat in those grains, tunnelling aside, half is carried below 14 cm⁻¹ and nine tenths below 66, and the lowest three branches carry 75%. With tunnelling, the conductivity within such a grain is 0.18 W/(m K) along a, 0.17 along b and 0.18 along c. Tunnelling isn't calculated again for the mean values without four-phonon scattering and with one isotope of each element, but is held at 0.14 W/(m K).", "By the fitted force constants, the lowest optical mode at Γ is 22 cm⁻¹, with 38% of its kinetic energy on Br (15% on Br2 and 13% on Br3), 38% on In and 24% on Pa; and the lowest mode of the waves that double the cell, at q = (0, 1/2, 1/2), is 13 cm⁻¹, with 47% of its kinetic energy on Br (17% on Br3 and 16% on Br1), 29% on Pa and 24% on In. Under 40 cm⁻¹ the fit can be off by tens of cm⁻¹, and can hide a weak instability. A mode can be low because its atoms are heavy, so these shares needn't show which atom is held most loosely.", "At 600 K its phonons are strongly damped. Heat then also shifts their frequencies, which is left out, and can change the value by a third or more.", "A separate calculation of its harmonic spectrum, by frozen waves, found no imaginary mode at its own wavevectors.", "The remaining notes are on the crystal's structure and ground state.", "The crystal's relaxation moved far from the starting structure.", "The ground state's moments on protactinium are the spins alone, without the orbital moments that spin–orbit coupling brings. The real moments on protactinium, and their order, may be quite different, or they may vanish.", "The magnetic order is undecided, since the lowest states are too close to rank with confidence. The spins lie 7.4 Å or more apart and hardly couple, so they would be paramagnetic at all but the lowest temperatures.", "The gap depends on the order: in r²SCAN+rVV10 and on the same k-points, another state, with opposed spins and no net moment, has a gap that is 0.06 eV wider."]}, "run_times": {"this_property": ["Drawing of randomly displaced supercells: 2 s on 4 vCPUs (AMD EPYC).", "r²SCAN+rVV10 single point, 82 runs (spin-polarised): from 14 s (54 atoms, 4 k-points) to 3.9 min (90 atoms, 4 k-points) on 16 vCPUs, summing to 81 min.", "PBEsol+U single point, 4 runs (18 atoms, spin-polarised): from 26 s (12 k-points, light settings) to 89 s (18 k-points) on 4 vCPUs (Intel Xeon), summing to 3.4 min.", "PBEsol+U search for the lowest filling of the orbitals, 2 runs (18 atoms, 4 k-points, spin-polarised, light settings): 20 to 33 s each on 4 vCPUs (Intel Xeon).", "PBEsol+U relaxation, 2 runs (18 atoms, spin-polarised): 2.2 min (18 k-points, 18 steps) and 2.5 min (60 k-points, 2 steps) on 16 vCPUs.", "PBEsol+U single point with band energies, 2 runs (18 atoms, 60 k-points, spin-polarised): 25 s (bands at 44 k-points) and 31 s (bands at 70 k-points) on 16 vCPUs (AMD EPYC).", "PBEsol+U DFPT permittivity and Born charges with their ground state (18 atoms, 24 k-points, 288-point k-mesh for the field's response in a reduced basis, spin-polarised): 9.9 min on 32 vCPUs (Intel Xeon).", "phono3py and FourPhonon, phonon Boltzmann transport with three-phonon scattering and randomly sampled four-phonon processes, after a fit of force constants to given forces (18 atoms, 405 three-phonon q-points): 11 min on 16 vCPUs (AMD EPYC).", "Together these used 32 vCPU-hours."]}}